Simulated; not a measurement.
{"formula": "Sc2Ti2C3", "space_group": "C2/m", "property": "optical response and colour of a metal", "method": {"name": "r²SCAN", "program": "dft", "known_error": "In our tests on 21 metals, its reflectance near 633 nm missed the measured one by 4 percentage points in the median, but by 19 to 28 in copper, TiN and AuAl₂, and in an earlier test by 38 in VN."}, "notes": ["The spectrum is that of independent particles, without local fields or spin–orbit coupling. The free electrons' damping isn't calculated, but taken as 0.1 eV. The transitions between bands are smeared by 0.1 eV, and their lifetimes, which would smooth peaks and dips, are left out.", "A reflectance is a flat surface's at normal incidence, and the colour is that of its mirror reflection in daylight. They and ε are means over polarisations. The film is free-standing and has that mean ε, and the sunlight is AM1.5G. The sphere is far smaller than the wavelength, and a value for a range is a mean over photon energy.", "These are the figures of the magnetic order that is given, and can change much with that order. The plasma energy and colour can be far off if the moments are false.", "The lowest plasmon is taken as the first energy at which ε₁ rises through zero with an ε₂ under 2, or under 5 if that zero is sharp. The strongest peak of energy loss can lie far higher. Over 8 eV ε₁ often grazes zero, so the plasmon can be many eV wide, and another zero could have counted. Its energy hasn't been tested against measurement."], "caution": "The crystal's structure or ground state is in some doubt; see the notes after the results.", "values": {"unscreened_plasma_energy_of_free_electrons_eV": 2.57, "least_unscreened_plasma_energy_over_polarisations_eV": 1.95, "polarisation_of_plasmon_and_onset": "in the direction in which the crystal conducts best", "lowest_plasmon_eV": 13.07, "interband_onset_eV": null, "reflectance_percent": {"450 nm": 37, "550 nm": 39, "633 nm": 41, "650 nm": 42}, "permittivity_at_633_nm": {"ε1": 4.1, "ε2": 13}, "interband_ε2": {"0.5 eV": 34, "0.75 eV": 24, "1 eV": 20, "1.25 eV": 17, "1.5 eV": 15, "2 eV": 12, "3 eV": 10, "5 eV": 8.9}, "colour_CIELAB": {"L*": 69, "a*": 2, "b*": 3, "C*": 4}, "sunlight_absorbed_by_an_opaque_piece_percent": 55, "daylight_through_a_10_nm_film_percent": 38, "width_of_hyperbolic_range_eV": 0.0, "absorption_of_a_small_sphere_in_water_um2_per_um3": {"400 to 700 nm": 15, "700 to 1350 nm": 7.2}, "mean_interband_ε2_from_800_to_2500_nm": 21}, "structure": {"cell": {"a": 10.445, "b": 3.143, "c": 5.602, "beta": 98.36}, "sites": [["Sc", "4i", 0.1317, 0, 0.3737], ["Ti", "4i", 0.3698, 0, 0.093], ["C", "2a", 0, 0, 0], ["C", "4i", 0.2456, 0, 0.7626]], "relaxed_in": "r²SCAN", "starting_structure": "a calculated one from the Alexandria database"}, "ground_state": {"method": "r²SCAN", "program": "dft", "energy_above_hull_meV_per_atom": 50, "magnetic_order": "ferromagnetic", "kind_of_order_is_decided_in_this_method": false}, "notes_on_the_results": {"notes": ["The free electrons' plasma energy is 2.57 eV (2.8 at 41° from c, 2.8 along b and 1.9 at 33° from a). The plasmon is given for light polarised in the direction in which the crystal conducts best. That polarisation's ε₁ first rises through zero at 0.55 eV, but with an ε₂ of 31 that is too damped to count as a plasmon. The lowest zero that is sharp, or has little loss, is the plasmon at 13.07 eV.", "For light polarised in the direction in which the crystal conducts best, the ε₂ of the transitions between bands is already over 1 at 0.3 eV, the lowest energy that is looked at, so no onset is given. A clear window, in which it stays under 1 just above the plasmon, is looked for only where the plasmon lies under 5 eV.", "At 633 nm, by axis, ε is 1.3 + 16i at 38° from c, 4.5 + 13i at 30° from a and 6.4 + 9.0i along b. Depending on the polarisation, the reflectance runs from 34 to 48%, a contrast of 14 points.", "The absorption of a small sphere of it in water has no strong, clear peak between 0.5 and 5 eV, but rises to 47 μm² per μm³ by 5 eV. The sphere's plasmon needs ε₁ near −3.5 and a small ε₂.", "From 5.46 eV to 6.28 eV, ε₁ is negative for one polarisation and positive for another, and that is the widest of several such stretches. But to count as hyperbolic it has to be larger in size than ε₂ in both, and no such range is 0.05 eV wide. Within that stretch it comes nearest at 6.16 eV, where ε is −1.0 + 8.2i at 27° from a and 1.0 + 7.9i along b.", "The remaining notes are on the crystal's structure and ground state.", "The magnetic order is undecided, since a rougher run with opposed spins, which are slight within the atomic spheres, ended near or below parallel spins and wasn't followed up. DFT often gives a metal weak moments that the real one lacks, so this one's may not be real."]}, "run_times": {"this_property": ["r²SCAN single point with independent-particle optics (7 atoms, 1,024 k-points, 81 bands, k·p interpolation between the k-points, spin-polarised): 49 s on 16 vCPUs (AMD EPYC)."]}}